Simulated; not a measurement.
{"formula": "FeSb2O4", "space_group": "Pbam", "property": "the optical frequencies, with the atoms that move in each", "method": {"name": "lattice dynamics at Γ, starting from the crystal as relaxed in PBEsol", "program": "our DFT code", "run_in": "PBEsol", "as_run": ["Our DFT code calculated the vibrations at Γ by perturbation theory in PBEsol, for the relaxed crystal, in its magnetic order."], "in_general": "The harmonic frequencies at the zone centre of the primitive cell are calculated in the ground state's own method and magnetic order, for a metal or an insulator. They leave out the longitudinal shift, anharmonicity and the rest of the zone, so they can't show that a crystal is stable. Against 15 or more crystals' measurements, r²SCAN's and HSE06's highest frequency was typically 2 or 3% off, more if soft. Our DFT code gives the force constants, or VASP the forces on displaced atoms, from which our own scripts take them. The scripts impose the crystal's symmetry and the acoustic sum rule, and find the modes.", "caveats": ["The ground state's runs didn't search the filling of the open d or f shell, so a state of lower energy, perhaps with a gap, may have been missed."]}, "notes": ["Our DFT code calculated the vibrations at Γ by perturbation theory in PBEsol, for the relaxed crystal, in its magnetic order."], "values": {"lowest_optical_vibration_at_Γ_in_cm⁻¹": 23, "highest_vibration_at_Γ_without_the_longitudinal_shift_in_cm⁻¹": 659}, "structure": {"cell": {"a": 8.172, "b": 8.847, "c": 5.75}, "sites": [["Fe", "4e", 0, 0, 0.2263], ["Sb", "4g", 0.1462, 0.3293, 0], ["Sb", "4h", 0.1682, 0.6796, 0.5], ["O", "4g", 0.155, 0.1074, 0], ["O", "4h", 0.0926, 0.1426, 0.5], ["O", "8i", 0.1829, 0.8403, 0.2495]], "relaxed_in": "PBEsol", "starting_structure": "a measured one from the Crystallography Open Database"}, "notes_on_the_results": {"notes": ["Optical vibrations at Γ in cm⁻¹, each with the element that has the largest share of its kinetic energy: 23 (80% Sb), 38 (63% Sb), 39 (81% Sb), 50 (79% Sb), 50 (79% Sb), 66 (82% Sb), 68 (87% Sb), 85 (79% Sb), 85 (53% O), 87 (79% Sb), 96 (74% O), 96 (71% Sb), 97 (82% Sb), 98 (85% O), 109 (64% O), 112 (94% Sb), 113 (64% Sb), 122 (69% Sb), 123 (64% Sb), 128 (59% Fe), 132 (63% Sb), 135 (73% Sb), 136 (53% Sb), 150 (52% O), 155 (50% O), 156 (47% O), 163 (60% O), 165 (85% Sb), 175 (78% Sb), 182 (84% Sb), 183 (56% Fe), 188 (79% Fe), 192 (63% Fe), 209 (49% O), 215 (44% O), 227 (46% Fe), 233 (90% O), 240 (43% O), 243 (60% Fe), 245 (49% O), 258 (57% Fe), 260 (67% O), 264 (70% O), 272 (49% O), 286 (78% O), 288 (78% O), 290 (84% O), 301 (53% O), 318 (90% O), 325 (88% O), 339 (76% O), 356 (54% O), 365 (79% O), 366 (59% O), 367 (90% O), 370 (98% O), 371 (90% O), 434 (91% O), 450 (90% O), 460 (95% O), 465 (90% O), 465 (95% O), 468 (95% O), 477 (97% O), 483 (93% O), 538 (93% O), 540 (94% O), 543 (95% O), 544 (94% O), 545 (94% O), 547 (93% O), 547 (94% O), 549 (94% O), 574 (92% O), 582 (95% O), 584 (93% O), 609 (92% O), 647 (96% O), 652 (95% O), 654 (95% O), 659 (95% O).", "Each element's frequency in cm⁻¹, if one of its atoms moved in every primitive cell, all in step, with the other atoms held, as a root mean square over sites and directions: Fe 222, Sb 188 and O 417. The root mean square of all the frequencies at Γ, with the three acoustic ones as zero, is 341 cm⁻¹."]}, "run_times": {"this_calculation": ["Our DFT code, PBEsol DFPT Γ-point phonons with their ground state (28 atoms, 210 k-points, spin-polarised): 11 h on 16 vCPUs (AMD EPYC)."]}}